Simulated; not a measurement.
{"formula": "K2Ca2USe6", "space_group": "C2/m", "property": "refractive index and optical absorption", "method": {"name": "r²SCAN+rVV10 by independent particles, moved to HSE06's gap, without excitons, local fields, phonons or spin–orbit coupling", "program": "dft", "known_error": "In our tests on 54 crystals with direct gaps over 1.2 eV, it missed the refractive index measured below the gap by 3% on average, while Abbe numbers were about a quarter too high, and absorption near the edge was often only half the measured."}, "notes": ["The onsets share the error of HSE06's gap. In our three tests on gaps that end in an empty f level, HSE06 without spin–orbit coupling lay 0 to 1.1 eV above the measured optical gap.", "Coordinates of k are in the reciprocal axes of the conventional cell.", "The remaining notes are on the crystal's structure and ground state.", "With spin–orbit coupling a gap in r²SCAN+rVV10 is usually too narrow, so it needn't be nearer the real one than the gap without."], "caution": "Some of these results are doubtful; see the notes after them.", "structure": {"cell": {"a": 7.243, "b": 12.372, "c": 8.01, "beta": 108.28}, "sites": [["K", "4g", 0, 0.1745, 0], ["Ca", "4h", 0, 0.3338, 0.5], ["U", "2c", 0, 0, 0.5], ["Se", "4i", 0.2351, 0, 0.2969], ["Se", "8j", 0.2257, 0.1536, 0.7049]], "relaxed_in": "r²SCAN+rVV10", "starting_structure": "a calculated one from the Alexandria database"}, "values": {"refractive_index_at_long_wavelengths": 2.27, "electronic_permittivity": 5.14, "refractive_index_at_589_nm": 2.55, "refractive_index_at_589_nm_by_polarisation": {"nearly perpendicular to the ab plane": 2.37, "at 7° from a": 2.61, "along b": 2.66}, "birefringence_at_long_wavelengths": 0.143, "birefringence_at_589_nm": 0.283, "abbe_number": null, "onset_of_direct_absorption_at_1_per_μm_eV": 2.48, "onset_above_band_gap_eV": 0.39, "onset_of_direct_absorption_at_10_per_μm_eV": 2.6, "direct_absorption_at_589_nm_per_μm": 0.13, "efficiency_of_an_ideal_solar_cell_0.5_μm_thick_by_direct_absorption_percent": 14.3}, "ground_state": {"method": "r²SCAN+rVV10", "program": "dft", "energy_above_hull_meV_per_atom": 75, "magnetic_order": "none"}, "notes_on_the_results": {"notes": ["Every transition is moved up by 1.12 eV, which makes the least direct gap 2.10 eV, as in HSE06. The band gap in HSE06 is 2.08 eV, and without phonons nothing is absorbed between the two.", "The transition across r²SCAN+rVV10's least direct gap, at the zone-boundary point k = (0, 1, 0), is forbidden or nearly so: its Kane energy 2|p|²/m is under 0.01 eV. The first transition at that point whose mean Kane energy is 1 eV or more lies 2.97 eV higher.", "Direct absorption that is under 1 per μm, but can still matter in a thick piece, begins at the least direct gap of 2.10 eV.", "Some polarisation reaches 1 per μm at 2.16 eV, and at 2.57 eV all of them do, a spread of 0.41 eV. The first polarisation lies nearly perpendicular to the bc plane and the last at 8° from c, 77° apart. In between, the strongest absorption falls back to 0.34 per μm, at 2.33 eV.", "Up to 9 eV, the mean ε₂, smoothed by 0.1 eV, has peaks of 4.2 at 3.0 eV, 3.5 at 4.4 eV and 5.7 at 5.2 eV.", "Light of 589 nm lies above the direct gap, so the index there is the real part of a complex one, which we haven't tested and which can change fast with the wavelength. The mean index rises by 0.6094 from 656 to 486 nm, for an Abbe number of 2.6, which doesn't count, since the crystal absorbs at or near those wavelengths.", "Sunlight (AM1.5G) offers 12.8 mA/cm² above the band gap of 2.08 eV, of which a film 500 nm thick on a mirror, with no reflection at its front, absorbs 8.8. With only the radiative loss of a perfect absorber with that gap, a film's efficiency would be 14.3%. That is as uncertain as the absorption near the edge.", "The shift exceeds the gap that it corrects, so the strength of the absorption near the edge is uncertain. With an empty 5f shell, the real absorption can begin far under HSE06's gap. UO₃'s begins about 1 eV under it (Wei et al., Chem. Sci. 16, 6744, 2025), and uranyl salts absorb from 2.5 eV (Skrodzki et al., Sci. Rep. 8, 11629, 2018), though our HSE06 gives UO₂F₂ a gap of 5.0 eV. If p, d or f levels of uranium form a band edge, spin–orbit coupling mixes them, which can brighten a weak or forbidden transition, though not one that parity forbids, and can shrink the spread between polarisations. r²SCAN+rVV10 misplaces the f levels of uranium, so the transitions from or to them are unreliable.", "Spin–orbit coupling, which is left out, narrows the least direct gap by 0.23 eV, and may move the onsets by as much. The absorption at 589 nm could then be much stronger.", "The remaining notes are on the crystal's structure and ground state.", "At its size, the gap in r²SCAN+rVV10 is typically 20 to 40% too narrow, by our tests, and can be under half the real one."]}, "run_times": {"this_property": ["HSE06 single point with band energies (11 atoms, 48 k-points, bands at 3 k-points): 3.0 min on 16 vCPUs (Intel Xeon).", "r²SCAN+rVV10 single point with independent-particle optics (11 atoms, 100 k-points, 156 bands, k·p interpolation between the k-points): 32 s on 16 vCPUs (Intel Xeon).", "r²SCAN+rVV10 single point with independent-particle optics (11 atoms, 100 k-points, 1 k-point for the optics, 41 empty bands): 25 s on 16 vCPUs (Intel Xeon).", "Together these used 63 vCPU-minutes."]}}